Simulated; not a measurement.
{"formula": "Ba2Zn2As2O", "space_group": "C2/m", "property": "lattice thermal conductivity", "of": {"temperature_K": 600}, "method": {"name": "the phonons' Boltzmann equation with three-phonon, four-phonon and isotope scattering, and wave-like tunnelling between branches, on forces from r²SCAN", "program": "The DFT code, phono3py 4.13 and FourPhonon 1.3, with our own scripts for the force constants", "known_error": "In our tests near 300 K, some in PBEsol, crystals that were too anharmonic for this method or had imaginary modes came out at 0.3 to 4 times the measured value."}, "notes": ["The crystal is taken as perfectly ordered, and any mixing of its elements on one kind of site, as in a solid solution, would usually lower the conductivity, and greatly if their masses differ widely.", "Wavevectors q are in the reciprocal axes of the conventional cell.", "The remaining notes are on the crystal's structure and ground state.", "The gap of an oxide of Zn, Cd, In or tetravalent Sn in r²SCAN is often half the real one."], "caution": "Some of these results are doubtful; see the notes after them.", "structure": {"cell": {"a": 12.228, "b": 4.127, "c": 7.495, "beta": 122.56}, "sites": [["Ba", "4i", 0.4558, 0, 0.7148], ["Zn", "4i", 0.1906, 0, 0.081], ["As", "4i", 0.1907, 0, 0.7293], ["O", "2a", 0, 0, 0]], "relaxed_in": "r²SCAN", "starting_structure": "a calculated one, made by putting other elements into a structure from the Materials Project or the Crystallography Open Database and relaxing it with the learned potential PET-OMat"}, "values": {"conductivity_W_per_m_K": null}, "ground_state": {"method": "r²SCAN", "program": "dft", "energy_above_hull_meV_per_atom": 0, "magnetic_order": "none"}, "notes_on_the_results": {"notes": ["The conductivity isn't settled, since in displacements as large as thermal motion's at 600 K the cubic forces are 32.0% of the harmonic ones, and we trust force constants of the lattice at rest only up to 30%. Its phonons' widths are on average 6.8% of their frequencies. The fitted force constants give no imaginary phonon.", "The solution itself came to 1.20 W/(m K), as a mean over directions. That and the figures below may be far off, and count as no values. In our tests, crystals that were too anharmonic mostly came out at 0.4 to 0.9 times their measured conductivities, but CuI at 4 times. The force constants were fitted to the forces in 206 randomly displaced supercells, with Born charges found by perturbation theory with r²SCAN.", "By direction, the solution came to 1.26 W/(m K) along a, 1.48 along b and 0.98 along c, and its principal values are 0.85, 1.26 and 1.48. The lowest lies 2° from the normal to a and b.", "The heat capacity is 1.79 MJ/(m³ K). In displacements as large as classical thermal motion's, the cubic forces are 32% of the harmonic ones. The strongest bonds set that figure, which says little of a loosely held atom. Over all the modes, most of which carry little heat, the phonons' widths are on average 6.8% of their frequencies, and would be 4.2% without four-phonon scattering. Four-phonon collisions make 18% of the scattering of those that carry the heat.", "Half of the heat is carried by phonons below 45 cm⁻¹, and nine tenths below 103, in a spectrum that reaches 453 and whose widest gap runs from 283 to 383. Half is carried by free paths of over 11 nm, in modes that hold 0.96% of the heat capacity. Half is carried by phonons that are faster than 2.1 km/s, and half by those that live longer than 4.6 ps. These medians follow whichever modes still carry the heat, so more scattering can raise them.", "By frequency, in steps of 20 cm⁻¹ from zero, the shares of the heat are 12, 32, 25, 13, 7, 4, 1 and 1%, with 4% above 160. By branch, counted from the lowest at each wavevector, the first 6 carry 21, 29, 26, 3, 5 and 2%, and the other 15 together 14%.", "These are the 8 modes with the largest shares of the heat on this mesh of 1,530 wavevectors, each with its number of equivalent wavevectors, its frequency, speed and lifetime, and their joint share: branch 3 at q = (0, 1/17, 0), ×2, 22 cm⁻¹, 4.5 km/s, 27 ps, 2.8%; branch 3 at q = (1/5, 0, −1/9), ×2, 25 cm⁻¹, 4.2 km/s, 20 ps, 2.3%; branch 2 at q = (1/5, 1/17, −1/9), ×4, 22 cm⁻¹, 2.8 km/s, 23 ps, 1.9%; branch 2 at q = (0, 0, 1/9), ×2, 14 cm⁻¹, 2.4 km/s, 50 ps, 1.8%; branch 3 at q = (1/5, 1/17, −1/9), ×4, 30 cm⁻¹, 3.9 km/s, 11 ps, 1.7%; branch 1 at q = (0, 1/17, 1/9), ×4, 16 cm⁻¹, 2.0 km/s, 39 ps, 1.7%; branch 3 at q = (0, 0, 1/9), ×2, 21 cm⁻¹, 3.5 km/s, 20 ps, 1.6%; branch 3 at q = (1/5, 0, 0), ×2, 28 cm⁻¹, 4.2 km/s, 14 ps, 1.6%. The modes nearest Γ also stand for the longer waves that the mesh misses, so their shares, and those of the lowest frequencies, depend on the mesh. The four-phonon rates are sampled at random, so the lifetime and share of a mode that is scattered mostly that way can be far off.", "It would be 24% higher without four-phonon scattering, the same with one isotope of each element, and 1% lower by relaxation times, which treat every collision as resisting the flow. Tunnelling between modes gives 14% of it, or 0.17 W/(m K), which is left out of the shares of the heat above. Our own correction for the longest sound waves, which phono3py's mesh samples poorly, gives 10% of the conductivity. In grains of 100 nm, whose walls scatter every phonon, it is 1.01 W/(m K), or 84% as much. That includes 0.17 W/(m K) of tunnelling, which was calculated again with the walls' scattering added to the modes' widths. Of the heat in those grains, tunnelling aside, half is carried below 49 cm⁻¹ and nine tenths below 111, and the lowest three branches carry 71%. With tunnelling, the conductivity within such a grain is 1.06 W/(m K) along a, 1.28 along b and 0.81 along c. Tunnelling isn't calculated again for the mean values without four-phonon scattering and with one isotope of each element, but is held at 0.17 W/(m K).", "By the fitted force constants, the lowest optical mode at Γ is 58 cm⁻¹, moving the atoms mostly along b, with 99% of its kinetic energy on Ba; and the lowest mode of the waves that double the cell, at q = (0, 0, 1/2), is 38 cm⁻¹, moving the atoms mostly along b, with 60% of its kinetic energy on Ba, 20% on Zn and 18% on As. Under 40 cm⁻¹ the fit can be off by tens of cm⁻¹, and can hide a weak instability. A mode can be low because its atoms are heavy, so these shares needn't show which atom is held most loosely.", "At 600 K its phonons are strongly damped. Heat then also shifts their frequencies, which is left out, and can change the value by a third or more.", "A separate calculation of its harmonic spectrum, by frozen waves, found no imaginary mode at its own wavevectors."]}, "run_times": {"this_property": ["Drawing of randomly displaced supercells: 2 s on 4 vCPUs (AMD EPYC).", "r²SCAN single point, 184 runs: from 11 s (21 atoms, 12 k-points) to 30 s (28 atoms, 12 k-points) on 4 vCPUs (AMD EPYC), summing to 64 min.", "r²SCAN single point, 26 runs: from 8 s (35 atoms, 12 k-points) to 14 s (35 atoms, 18 k-points) on 16 vCPUs (AMD EPYC), summing to 4.5 min.", "r²SCAN DFPT permittivity and Born charges with their ground state (7 atoms, 144 k-points, 735-point k-mesh for the density and further k-points of its own for the field's response): 98 s on 16 vCPUs (AMD EPYC).", "phono3py and FourPhonon, phonon Boltzmann transport with three-phonon scattering and randomly sampled four-phonon processes, after a fit of force constants to given forces (7 atoms, 1,530 three-phonon q-points): 5.9 min on 16 vCPUs (AMD EPYC).", "Together these used 7.5 vCPU-hours."]}}